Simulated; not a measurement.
{"formula": "Ba3Al4O9", "space_group": "P-1", "property": "point defect", "of": {"defect": "K on Ba's site", "site": ["Ba", "2i", 0.3032, 0.2176, 0.4627]}, "method": {"name": "DD-RSH-CAM supercell at one k-point, with the atoms held where r²SCAN left them after a search in PBEsol, and corrected for its size", "program": "VASP 6.6.1, with our DFT code for the band gap and the permittivities, and pydefect 0.10.1 for the correction", "known_error": "Four deep acceptors' levels were 0.4 to 1.2 eV deeper than measured."}, "notes": ["Charges from +1 to −1 were calculated, in a supercell of 96 atoms whose images lie 12.1 Å apart. There, at one mean-value k-point, away from Γ, VASP relaxed twelve defect structures with PBEsol, and then, with r²SCAN, the best at each charge that the defect held. A relaxation stops, often at its first step in the second functional, once it is predicted to gain under 4 meV more in the first or 8 meV in the second, and that gain is counted. One that runs out of steps may have up to 50 meV left. The size correction (after Kumagai and Oba) uses a static permittivity of 8.7 to 10.1 by axis. Of three sites it is on the one that is lowest at a charge of −1, by 0.17 and 0.21 eV in PBEsol. Its other charges were started only there, and on another site its levels may differ.", "VASP then ran DD-RSH-CAM on four of the defect's structures and on the perfect cell, with the atoms held. Those are the states that were stable in r²SCAN or might become so, and the hybrid hasn't tested any other charge. The valence-band top is the perfect cell's highest level, moved by r²SCAN's step from its k-point to the true top, and the gap of 7.5 eV is DD-RSH-CAM's by our DFT code. DD-RSH-CAM's share of exact exchange falls from 100% at short range to 34% at long range, which is the inverse of the crystal's electronic permittivity, and is half way between at 0.4 Å.", "This K has no valence electron left to give once the defect's charge is −1, so at +1 the further holes are on the host's atoms. Only the nearest neighbours are listed, so longer bonds may be left out.", "The remaining notes are on the crystal's structure and ground state.", "The gap in r²SCAN is typically 20 to 30% too narrow, by our tests."], "caution": "Some of these results are doubtful; see the notes after them.", "structure": {"cell": {"a": 6.934, "b": 8.154, "c": 9.764, "alpha": 85.05, "beta": 73.61, "gamma": 73.7}, "sites": [["Ba", "2i", 0.0485, 0.0545, 0.1945], ["Ba", "2i", 0.1764, 0.5607, 0.1523], ["Ba", "2i", 0.3032, 0.2176, 0.4627], ["Al", "2i", 0.2607, 0.7221, 0.433], ["Al", "2i", 0.3338, 0.5581, 0.7323], ["Al", "2i", 0.414, 0.1848, 0.8057], ["Al", "2i", 0.4339, 0.8225, 0.9112], ["O", "2i", 0.0386, 0.7902, 0.371], ["O", "2i", 0.2044, 0.6995, 0.6196], ["O", "2i", 0.2317, 0.382, 0.7913], ["O", "2i", 0.2809, 0.0292, 0.8796], ["O", "2i", 0.2953, 0.6813, 0.8825], ["O", "2i", 0.3101, 0.2308, 0.1939], ["O", "2i", 0.3985, 0.5183, 0.3546], ["O", "2i", 0.4162, 0.7982, 0.0947], ["O", "2i", 0.4236, 0.8656, 0.3731]], "relaxed_in": "r²SCAN", "starting_structure": "a guess, made by putting other elements into another crystal's structure, and relaxing or resizing it with learned potentials"}, "values": {"host_band_gap_eV": 7.47, "stable_charges": [1, 0, -1], "further_charges_may_be_stable": true, "transition_levels": [{"charges": "+1/0", "above_valence_band_eV": 0.79, "below_conduction_band_eV": 6.67}, {"charges": "0/-1", "above_valence_band_eV": 2.73, "below_conduction_band_eV": 4.74}]}, "ground_state": {"method": "r²SCAN", "program": "our DFT code", "energy_above_hull_meV_per_atom": 0, "magnetic_order": "none"}, "notes_on_the_results": {"notes": ["As the Fermi level rises through the gap, the defect's charge goes from +1 to 0, then −1. (+1/0) lies 0.79 eV above the valence-band top and 6.67 eV below the conduction-band bottom. (0/−1) lies 2.73 eV above the valence-band top and 4.74 eV below the conduction-band bottom.", "Counting from the valence-band top, the study from r²SCAN's energies, in HSE06's gap of 5.4 eV, has (0/−1) at 1.66 eV. That puts (0/−1) 3.76 eV below HSE06's conduction-band bottom. That study's energy at a charge of 0 isn't plain r²SCAN's, whose self-interaction tends to spread a carrier. The trapped hole's energy is taken from its orbital, as calculated in the same structure without that carrier.", "At a charge of −1, it has 5 O at 2.58 to 3.00 Å, where Ba had 5 O at 2.48 to 2.89 Å. At a charge of 0, with one unpaired electron and 90% of the atoms' spin on one O, it has 5 O at 2.65 to 2.96 Å, where Ba had 5 O at 2.48 to 2.89 Å. At a charge of +1, it has 5 O at 2.63 to 2.94 Å, where Ba had 5 O at 2.48 to 2.89 Å, and one O atom has moved 1.8 Å off its site, and two O have formed a bond of 1.54 Å.", "At a charge of +1, DD-RSH-CAM leaves a force of 1.6 eV/Å, net of any in the perfect cell, on an atom, so that state might gain up to some tenths of an eV by relaxing. With self-interaction taken out, the study in r²SCAN traps a hole 1.66 eV from the valence-band top, at a charge of 0. Methods can differ by half an eV or more on such a carrier, even on one structure.", "No starting structure put a second hole into the first one's distortion, so a state with two may lie lower than any here, which would deepen its level or add one.", "In the study in r²SCAN, the last hole at a charge of +1 is bound hardly more deeply, if at all, than one that traps itself in the perfect crystal, which gains 0.79 eV with its self-interaction avoided. So it may belong or pass to the host, and that charge may not be stable. In our tests on nine oxides of Zn, Cd or main-group metals, DD-RSH-CAM's gap was always wider than the measured one, by 0.7 eV on average. So this gap may be too wide, and levels may lie nearer one edge or both than is given."]}, "run_times": {"this_property": ["Our DFT code, r²SCAN DFPT permittivity and Born charges with their ground state (32 atoms, 24 k-points, further k-points of its own for the field's response): 42 s on 16 vCPUs (AMD EPYC).", "Our DFT code, RPA@r²SCAN dielectric matrix at one q-point with its ground state (32 atoms, 2 k-points, 2,121 empty bands, 100 eV screening cutoff): 2.3 min on 16 vCPUs (AMD EPYC).", "Our DFT code, DD-RSH-CAM single point (32 atoms, 12 k-points): 2.2 min on 16 vCPUs (AMD EPYC).", "Our DFT code, DD-RSH-CAM's screened stand-in single point with band energies (32 atoms, 12 k-points, bands at 1 k-point): 3.2 min on 16 vCPUs (AMD EPYC).", "Our DFT code, r²SCAN single point (32 atoms, 24 k-points): 9 s on 16 vCPUs (AMD EPYC).", "Our DFT code, HSE06 single point with band energies (32 atoms, 12 k-points, bands at 1 k-point): 2.8 min on 16 vCPUs (AMD EPYC).", "Our DFT code, r²SCAN single point with band energies (32 atoms, 48 k-points, bands at 4 k-points): 15 s on 16 vCPUs (AMD EPYC).", "Our DFT code, r²SCAN DFPT Γ-point phonons, permittivity and Born charges with their ground state (32 atoms, 24 k-points, further k-points of its own for the field's response): 89 s on 16 vCPUs (AMD EPYC).", "pydefect, finite-size charge corrections, 22 runs: 2 to 3 s each on 4 vCPUs (AMD EPYC), summing to 56 s.", "Its runs, timed or not, include those on the perfect crystal, and the semilocal search for the defect's structures."]}}